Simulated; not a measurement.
{"formula": "Ca", "space_group": "Fm-3m", "property": "relaxed structure and ground state", "method": {"name": "PBE+D3", "program": "dft", "in_general": "The crystal is relaxed with density functional theory in a plane-wave PAW code, using PBE+D3, with spin. That is PBE, a GGA functional, with the D3(BJ) correction for dispersion forces. DFT starts from a learned potential's guess (PET-MAD or PET-OMat) where that lies near the starting structure, and from the starting structure too where the guess goes far. A few collinear magnetic orders are tried wherever a moment survives, and the relaxation keeps the starting symmetry unless such an order lowers it. All this is at 0 K, for perfectly ordered crystals, without zero-point energy, spin–orbit coupling or a Hubbard U."}, "values": {"volume_Å3_per_atom": 40.13, "density_g_per_cm3": 1.66, "formation_energy_eV_per_atom": 0.0, "band_gap_eV": 0.0, "magnetic_order": "none"}, "structure": {"cell": {"a": 5.435}, "sites": [["Ca", "4a", 0, 0, 0]], "relaxed_in": "PBE+D3", "starting_structure": "a measured one from the Crystallography Open Database", "before_relaxation": {"space_group": "Fm-3m", "cell": {"a": 5.588}, "sites": [["Ca", "4a", 0, 0, 0]]}}, "measured": ["Measured at 299 K: a = 5.588 Å (Bernstein and Smith, Acta Crystallographica, 1959; COD 9011033). The relaxed volume is 8.0% smaller."], "notes_on_the_results": {"notes": ["Relaxed Ca: space group Fm-3m, 1 atom in the primitive cell, 40.13 Å³ per atom, 1.66 g/cm³", "Neighbours: Ca has 12 Ca at 3.84 Å [cuboctahedron].", "Formation energy: 0.000 eV per atom, from fcc Ca (space group Fm-3m).", "Magnetism: no moments survive from a start with parallel spins. The first, coarse run had moments, which died in the relaxation.", "Band gap (PBE+D3): none, so it is a metal. The density of states at the Fermi level, averaged over about 0.1 eV, is 1.48 per eV per atom."]}, "run_times": {"this_calculation": ["PBE+D3 single point (1 atom, 6×6×6 k-mesh, spin-polarised): 2 s on 4 vCPUs (Intel Xeon).", "PBE+D3 relaxation, 3 runs (1 atom): from 3 s (17×17×17 k-mesh, 2 steps) to 11 s (13×13×13 k-mesh, spin-polarised, 5 steps) on 4 vCPUs (Intel Xeon), summing to 23 s.", "PBE+D3 single point with band energies (1 atom, 10×10×10 k-mesh, bands at 177 k-points): 1 s on 4 vCPUs (Intel Xeon).", "s-dftd3, D3 dispersion energies at several volumes (1 atom): 1 s on 4 vCPUs (AMD EPYC).", "Together these used 1.8 vCPU-minutes."]}}